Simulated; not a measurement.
{"formula": "K3Cr3TiO8", "space_group": "R-3m", "property": "band gap", "method": {"name": "HSE06, without phonons or spin–orbit coupling", "program": "dft", "known_error": "In our tests on 44 magnetic insulators of 3d metals, HSE06 missed the measured gap, mostly an edge of absorption, by 0.7 eV on average, and was usually too wide."}, "notes": ["Whether the gap is direct is judged in the zone of the magnetic cell, which is twice as large as the crystal's primitive cell and folds its bands.", "Excitations within a partly filled d shell can absorb light far below this gap.", "The remaining notes are on the crystal's structure and ground state.", "r²SCAN+U can choose the wrong magnetic order, or give one to a crystal that really has none."], "caution": "The crystal's structure or ground state is in some doubt; see the notes after the results.", "values": {"band_gap_eV": 3.9, "gap_type": "indirect", "least_direct_gap_eV": 4.1, "sizes_of_the_largest_moments_within_atomic_spheres_μB": {"Cr": 2.48}}, "structure": {"cell": {"a": 5.993, "c": 18.368}, "sites": [["K", "9d", 0.5, 0, 0.5], ["Cr", "9e", 0.5, 0, 0], ["Ti", "3a", 0, 0, 0], ["O", "6c", 0, 0, 0.2777], ["O", "18h", 0.1631, 0.8369, 0.0558]], "relaxed_in": "r²SCAN+U (U = 1 eV on Cr and 1.4 eV on Ti)", "starting_structure": "a calculated one from the Alexandria database"}, "ground_state": {"method": "r²SCAN+U", "program": "dft", "energy_above_hull_meV_per_atom": 20, "band_gap_eV": 2.58, "magnetic_order": "antiferromagnetic"}, "notes_on_the_results": {"notes": ["The remaining notes are on the crystal's structure and ground state.", "In its magnetic order, a distortion shifts atoms by up to 0.01 Å, which is averaged out in the structure that is given."]}, "run_times": {"this_property": ["HSE06 single point with band energies (30 atoms, 18 k-points, bands at 8 k-points, spin-polarised): 4.2 min on 16 vCPUs (Intel Xeon)."]}}